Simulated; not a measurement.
{"formula": "Ca3AgAu4", "space_group": "P4/mmm", "property": "plasma frequency and Fermi velocity", "method": {"name": "r²SCAN", "program": "The DFT code and BoltzTraP2 26.3.1", "known_error": "In our tests on 28 metals, its plasma frequencies missed the measured ones by 13% in the median and were mostly too high, most of all in the magnets Fe and FeSn, at 1.7 and 2.6 times the measured."}, "notes": ["BoltzTraP2 interpolated the bands from 126 irreducible k-points. The sums over the Fermi surface are at 300 K, without spin–orbit coupling. The plasma frequency is Drude's, unscreened. All electrons are taken to have one mean free path λ, which isn't calculated. Correlations that make electrons heavier are left out."], "structure": {"cell": {"a": 4.966, "c": 7.104}, "sites": [["Ca", "1a", 0, 0, 0], ["Ca", "1b", 0, 0, 0.5], ["Ca", "1c", 0.5, 0.5, 0], ["Ag", "1d", 0.5, 0.5, 0.5], ["Au", "4i", 0, 0.5, 0.2575]], "relaxed_in": "r²SCAN", "starting_structure": "a calculated one from the Alexandria database"}, "values": {"plasma_frequency_eV": 5.27, "rms_fermi_velocity_1e5_m_per_s": 7.8, "resistivity_times_mean_free_path_1e-16_ohm_m2": 14.6, "lowest_plasma_frequency_eV": 5.21, "highest_plasma_frequency_eV": 5.41, "resistivity_times_mean_free_path_along_best_axis_1e-16_ohm_m2": 13.6, "resistivity_times_mean_free_path_along_worst_axis_1e-16_ohm_m2": 15.1}, "ground_state": {"method": "r²SCAN", "program": "dft", "energy_above_hull_meV_per_atom": 67, "magnetic_order": "none"}, "notes_on_the_results": {"notes": ["The plasma frequency is 5.21 eV in the ab plane and 5.41 along c, with a root mean square of 5.27. On their own k-mesh, these sums have 0.38 states per eV and atom at the Fermi level.", "The resistivity times λ is 15.1 × 10⁻¹⁶ Ω m² in the ab plane and 13.6 along c, with a harmonic mean of 14.6."]}, "run_times": {"this_property": ["r²SCAN single point with band energies, 2 runs (8 atoms, 256 k-points): 18 s (bands at 54 k-points) and 21 s (bands at 126 k-points) on 4 vCPUs (AMD EPYC).", "r²SCAN single point with band energies (8 atoms, 256 k-points, bands at 320 k-points): 12 s on 16 vCPUs (AMD EPYC).", "BoltzTraP2, band interpolation and Boltzmann transport, 2 runs (8 atoms, 6 bands): 14 s (54 irreducible k-points) and 15 s (126 irreducible k-points) on 4 vCPUs (AMD EPYC).", "Together these used 7.7 vCPU-minutes."]}}